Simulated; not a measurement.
{"material": "Ag(001) on NaF(110) (rock salt structure)", "family": "metal films on oxides and halides", "design": {"metal": "Ag(001)", "substrate": "NaF(110)"}, "interface": "Ag(001) on NaF(110) (rock salt structure)", "metal_structure": "fcc", "model": "A clean film on a clean face, at 0 K. It is strained to a common cell with at least six of its atoms to a layer, and never to a smaller one or a multiple of that, even where the two lattices match, so it usually meets the face at many different sites. The work of adhesion is the work to part them, or twice the metal's surface energy if that is less. The contact angle follows from it by the Young–Dupré equation.", "method": "r²SCAN+rVV10 with PAW at 450 eV, in the DFT code. The learned potential PET-MAD searched for the face's reconstruction and the film's placing, and DFT relaxed the lowest that it found, with the ceramic's lower half held and the film's outer layers rigid. There is no dipole correction. Each material's crystal and surface energy, and an insulator's band edges, were calculated once beforehand, and aren't among this design's timed runs.", "check_against_measurements": {"summary": "The work of adhesion was compared with published wetting, mostly read at second hand (Harding 1970, Ogino 1973, Li 1992, Gladkikh 2015, and others). Nearly all is of liquid drops, whose works were divided by 0.78, the median ratio of the liquids' measured tensions to the calculated surface energies. On 46 pairs, changes were 0.73 J/m² off, against 0.84 for predicting none, but changes of substrate alone were no better than predicting none, and Fe, Co and Ni on silica came out about 1 J/m² too low. So the least change is supported only for a change of metal. A single contact angle, fitted to all pairs, does better, at 0.60. Pairs that reacted in the laboratory were left out, though some are allowed here, such as Ti on MgO. The angle was not scored, and the height and the barrier are unchecked. Three pairs that were found later, on Y₂O₃ and BaTiO₃, were missed by 0.4 to 0.6 J/m², and leave those figures nearly as they are. Only 16 of the listed crystals were compared, so the rest are unchecked, as are films of Sb, Bi and compounds.", "properties": {"work of adhesion": {"bar": "missed, with an error in a change of 0.73 J/m² where at most 0.45 was allowed, and 73% of signs right where 80% were needed", "least_change_taken_as_resolved": "0.8 J/m²"}}, "failed": {"a work of adhesion's change between two substrates": "an error in a change of 0.68 J/m², against a bar of 0.45 and 0.60 for predicting no change"}}, "work_of_adhesion_J_per_m2": 0.49, "work_to_part_J_per_m2": 0.49, "work_to_part_before_sides_relax_J_per_m2": 0.52, "work_to_part_by_PET_MAD_J_per_m2": 0.31, "given_back_as_sides_relax_J_per_m2": {"film": 0.03, "ceramic": 0.01}, "contact_angle_degrees": 129, "metal_surface_energy_J_per_m2": 1.29, "ceramic_surface_energy_mean_of_both_faces_J_per_m2": 0.83, "first_layer_above_highest_ceramic_atom_angstrom": 2.59, "first_layer_to_nearest_ceramic_atom": {"Ag–F": {"least_angstrom": 2.56, "mean_angstrom": 3.06, "film_atoms": 11, "film_atoms_near_the_least": 6, "near_means_within_angstrom": 0.35}, "Ag–Na": {"least_angstrom": 2.87, "mean_angstrom": 3.13, "film_atoms": 11, "film_atoms_near_the_least": 8, "near_means_within_angstrom": 0.35}}, "in_the_top_angstrom_of_a_cell_of_the_bare_face": "1 F and 1 Na", "area_angstrom2": 88.6, "film_principal_strains": [0.0145, -0.0436], "angle_as_laid_between_film_shortest_in_plane_bond_and_face_shortest_repeat_degrees": 25.2, "k_mesh": [4, 2, 1], "electron_barrier_with_HSE06_edges_eV": 3.69, "ceramic_HSE06_gap_on_its_mesh_eV": 8.73, "barrier_range_over_the_middle_atoms_eV": 0.15, "barrier_definition": "The bulk's HSE06 conduction edge, lined up on the electrostatic potential at the slab's middle atoms, less the slab's r²SCAN+rVV10 Fermi level. The range is the span of those atoms' line-ups. That span is between single sites of a thin, relaxed slab, and isn't the mean's error. In 173 test designs the innermost atoms alone moved the mean by at most about 0.25 eV.", "bulk_HSE06_and_r2SCAN_edges_seconds_on_16_CPUs": 4, "structure_relaxed_by_PET_MAD": {"cell_angstrom": [[-6.464, 0.0, 0.0], [-3.232, -13.712, 0.0], [0.0, 0.0, 27.947]], "elements": ["F", "F", "F", "F", "F", "F", "Na", "Na", "Na", "Na", "Na", "Na", "F", "F", "F", "F", "F", "F", "Na", "Na", "Na", "Na", "Na", "Na", "F", "F", "F", "F", "F", "F", "Na", "Na", "Na", "Na", "Na", "Na", "F", "F", "F", "F", "F", "F", "Na", "Na", "Na", "Na", "Na", "Na", "F", "F", "F", "F", "F", "F", "Na", "Na", "Na", "Na", "Na", "Na", "F", "F", "F", "F", "F", "F", "Na", "Na", "Na", "Na", "Na", "Na", "Ag", "Ag", "Ag", "Ag", "Ag", "Ag", "Ag", "Ag", "Ag", "Ag", "Ag", "Ag", "Ag", "Ag", "Ag", "Ag", "Ag", "Ag", "Ag", "Ag", "Ag", "Ag", "Ag", "Ag", "Ag", "Ag", "Ag", "Ag", "Ag", "Ag", "Ag", "Ag", "Ag", "Ag", "Ag", "Ag", "Ag", "Ag", "Ag", "Ag", "Ag", "Ag", "Ag", "Ag"], "positions_angstrom": [[-6.464, -6.859, 5.5], [-6.464, -2.288, 5.5], [-3.232, -6.859, 5.5], [-3.232, -2.288, 5.5], [-6.464, -11.43, 5.5], [-3.232, -11.43, 5.5], [-6.463, -9.144, 5.534], [-6.463, -4.574, 5.534], [-3.231, -9.144, 5.534], [-3.231, -4.574, 5.534], [-3.231, -0.003, 5.534], [-6.463, -0.003, 5.534], [-4.847, -9.143, 7.065], [-4.847, -4.573, 7.065], [-8.079, -9.143, 7.065], [-1.615, -4.573, 7.065], [-1.615, -0.002, 7.065], [-4.847, -0.002, 7.065], [-4.848, -6.858, 7.053], [-4.848, -2.288, 7.053], [-8.08, -6.858, 7.053], [-1.616, -2.288, 7.053], [-4.848, -11.429, 7.053], [-8.08, -11.429, 7.053], [-6.464, -6.856, 8.72], [-6.464, -2.285, 8.72], [-3.232, -6.856, 8.72], [-3.232, -2.285, 8.72], [-6.464, -11.427, 8.72], [-3.232, -11.427, 8.72], [-6.464, -9.141, 8.72], [-6.464, -4.571, 8.72], [-3.232, -9.141, 8.72], [-3.232, -4.571, 8.72], [-3.232, 0.0, 8.72], [0.0, 0.0, 8.72], [-4.83, -9.143, 10.37], [-4.867, -4.563, 10.37], [-8.058, -9.141, 10.37], [-1.639, -4.565, 10.372], [-1.614, 0.003, 10.379], [-4.846, 0.002, 10.379], [-4.85, -6.854, 10.294], [-4.861, -2.281, 10.314], [-1.618, -6.853, 10.294], [-1.631, -2.281, 10.311], [-4.834, -11.426, 10.312], [-8.064, -11.427, 10.31], [-6.462, -6.853, 11.947], [-6.511, -2.28, 11.992], [-3.243, -6.848, 11.948], [-3.269, -2.287, 11.996], [-6.421, -11.414, 11.992], [-3.181, -11.42, 11.988], [-6.423, -9.136, 12.008], [-6.511, -4.566, 11.987], [-3.188, -9.136, 11.984], [-3.278, -4.566, 12.009], [-6.46, -13.707, 12.011], [-3.231, -13.706, 12.02], [-4.751, -9.128, 13.618], [-4.95, -4.566, 13.621], [-8.024, -9.087, 13.631], [-1.68, -4.617, 13.634], [-4.859, -13.672, 13.644], [-8.062, -13.731, 13.635], [-4.856, -6.849, 13.448], [-4.907, -2.299, 13.501], [-1.623, -6.852, 13.43], [-1.67, -2.297, 13.51], [-4.782, -11.39, 13.496], [-8.018, -11.405, 13.502], [-8.652, -5.498, 16.15], [-5.951, -4.296, 16.022], [-9.81, -2.988, 16.267], [-10.185, -9.269, 16.008], [-7.485, -8.061, 16.174], [-11.301, -6.782, 16.351], [-11.595, -13.077, 16.09], [-9.02, -11.748, 16.307], [-12.803, -10.576, 16.252], [-10.366, -15.534, 16.302], [-14.261, -14.21, 16.081], [-10.556, -4.897, 18.294], [-7.888, -3.676, 18.283], [-5.253, -2.413, 18.284], [-12.042, -8.67, 18.293], [-9.37, -7.409, 18.259], [-6.767, -6.154, 18.262], [-13.511, -12.415, 18.276], [-10.894, -11.155, 18.281], [-8.253, -9.893, 18.283], [-12.329, -14.865, 18.284], [-9.687, -13.641, 18.303], [-8.657, -5.537, 20.409], [-6.013, -4.291, 20.409], [-9.832, -3.044, 20.409], [-10.126, -9.277, 20.409], [-7.482, -8.03, 20.409], [-11.301, -6.784, 20.409], [-11.595, -13.017, 20.409], [-8.951, -11.77, 20.409], [-12.77, -10.524, 20.409], [-10.42, -15.51, 20.409], [-14.239, -14.263, 20.409], [-10.567, -4.914, 22.447], [-7.922, -3.668, 22.447], [-5.278, -2.421, 22.447], [-12.036, -8.654, 22.447], [-9.392, -7.407, 22.447], [-6.747, -6.161, 22.447], [-13.505, -12.393, 22.447], [-10.86, -11.147, 22.447], [-8.216, -9.9, 22.447], [-12.33, -14.886, 22.447], [-9.685, -13.64, 22.447]]}, "structure_relaxed_by_DFT": {"cell_angstrom": [[-6.464, 0.0, 0.0], [-3.232, -13.712, 0.0], [0.0, 0.0, 27.947]], "elements": ["F", "F", "F", "F", "F", "F", "Na", "Na", "Na", "Na", "Na", "Na", "F", "F", "F", "F", "F", "F", "Na", "Na", "Na", "Na", "Na", "Na", "F", "F", "F", "F", "F", "F", "Na", "Na", "Na", "Na", "Na", "Na", "F", "F", "F", "F", "F", "F", "Na", "Na", "Na", "Na", "Na", "Na", "F", "F", "F", "F", "F", "F", "Na", "Na", "Na", "Na", "Na", "Na", "F", "F", "F", "F", "F", "F", "Na", "Na", "Na", "Na", "Na", "Na", "Ag", "Ag", "Ag", "Ag", "Ag", "Ag", "Ag", "Ag", "Ag", "Ag", "Ag", "Ag", "Ag", "Ag", "Ag", "Ag", "Ag", "Ag", "Ag", "Ag", "Ag", "Ag", "Ag", "Ag", "Ag", "Ag", "Ag", "Ag", "Ag", "Ag", "Ag", "Ag", "Ag", "Ag", "Ag", "Ag", "Ag", "Ag", "Ag", "Ag", "Ag", "Ag", "Ag", "Ag"], "positions_angstrom": [[-6.464, -6.859, 5.5], [-6.464, -2.288, 5.5], [-3.232, -6.859, 5.5], [-3.232, -2.288, 5.5], [-6.464, -11.43, 5.5], [-3.232, -11.43, 5.5], [-6.463, -9.144, 5.534], [-6.463, -4.574, 5.534], [-3.231, -9.144, 5.534], [-3.231, -4.574, 5.534], [-3.231, -0.003, 5.534], [-6.463, -0.003, 5.534], [-4.847, -9.143, 7.065], [-4.847, -4.573, 7.065], [-8.079, -9.143, 7.065], [-1.615, -4.573, 7.065], [-1.615, -0.002, 7.065], [-4.847, -0.002, 7.065], [-4.848, -6.858, 7.053], [-4.848, -2.288, 7.053], [-8.08, -6.858, 7.053], [-1.616, -2.288, 7.053], [-4.848, -11.429, 7.053], [-8.08, -11.429, 7.053], [-6.464, -6.856, 8.72], [-6.464, -2.285, 8.72], [-3.232, -6.856, 8.72], [-3.232, -2.285, 8.72], [-6.464, -11.427, 8.72], [-3.232, -11.427, 8.72], [-6.464, -9.141, 8.72], [-6.464, -4.571, 8.72], [-3.232, -9.141, 8.72], [-3.232, -4.571, 8.72], [-3.232, 0.0, 8.72], [0.0, 0.0, 8.72], [-4.833, -9.144, 10.338], [-4.864, -4.565, 10.34], [-8.063, -9.143, 10.333], [-1.633, -4.566, 10.338], [-1.614, -0.0, 10.353], [-4.847, 0.001, 10.355], [-4.849, -6.854, 10.31], [-4.862, -2.281, 10.333], [-1.617, -6.855, 10.312], [-1.63, -2.282, 10.33], [-4.832, -11.429, 10.33], [-8.064, -11.428, 10.328], [-6.461, -6.856, 11.931], [-6.501, -2.281, 11.978], [-3.239, -6.85, 11.93], [-3.262, -2.286, 11.976], [-6.426, -11.421, 11.972], [-3.192, -11.427, 11.971], [-6.422, -9.138, 12.004], [-6.512, -4.57, 11.994], [-3.187, -9.138, 11.986], [-3.277, -4.57, 12.009], [-6.46, -13.709, 12.024], [-3.232, -13.709, 12.036], [-4.763, -9.128, 13.557], [-4.934, -4.572, 13.556], [-8.034, -9.107, 13.527], [-1.672, -4.612, 13.551], [-4.858, -13.68, 13.594], [-8.064, -13.731, 13.59], [-4.852, -6.852, 13.456], [-4.898, -2.308, 13.521], [-1.621, -6.862, 13.448], [-1.667, -2.31, 13.52], [-4.789, -11.389, 13.515], [-8.023, -11.398, 13.51], [-8.649, -5.512, 16.156], [-5.955, -4.294, 16.054], [-9.806, -3.004, 16.241], [-10.185, -9.281, 16.046], [-7.492, -8.057, 16.187], [-11.301, -6.787, 16.327], [-11.591, -13.062, 16.103], [-9.001, -11.756, 16.284], [-12.806, -10.569, 16.228], [-10.378, -15.532, 16.278], [-14.254, -14.227, 16.089], [-10.557, -4.901, 18.264], [-7.9, -3.675, 18.255], [-5.257, -2.417, 18.239], [-12.047, -8.672, 18.264], [-9.381, -7.414, 18.237], [-6.761, -6.155, 18.238], [-13.511, -12.413, 18.245], [-10.89, -11.156, 18.237], [-8.244, -9.9, 18.26], [-12.33, -14.873, 18.249], [-9.688, -13.643, 18.27], [-8.659, -5.538, 20.343], [-6.015, -4.292, 20.343], [-9.835, -3.045, 20.343], [-10.128, -9.278, 20.343], [-7.484, -8.031, 20.343], [-11.304, -6.785, 20.343], [-11.598, -13.018, 20.343], [-8.953, -11.771, 20.343], [-12.773, -10.524, 20.343], [-10.422, -15.51, 20.343], [-14.242, -14.264, 20.343], [-10.569, -4.915, 22.381], [-7.925, -3.668, 22.381], [-5.281, -2.422, 22.381], [-12.038, -8.654, 22.381], [-9.394, -7.408, 22.381], [-6.75, -6.162, 22.381], [-13.507, -12.394, 22.381], [-10.863, -11.148, 22.381], [-8.219, -9.901, 22.381], [-12.332, -14.887, 22.381], [-9.688, -13.641, 22.381]]}, "run_times": ["search of a film's placings with PET-MAD (116 atoms): 36 s on 16 vCPUs (Intel Xeon).", "r²SCAN+rVV10 relaxation of a slab, 5 runs (44 to 116 atoms): 39 to 247 s each on 16 vCPUs (AMD EPYC).", "r²SCAN+rVV10 levels of a slab (116 atoms): 90 s on 16 vCPUs (AMD EPYC)."]}